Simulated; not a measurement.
{"formula": "Ba2AuSb2", "space_group": "C2/m", "property": "orbital make-up of the electronic states", "method": {"name": "r²SCAN+rVV10, with Löwdin's projections of the states", "program": "our DFT code", "known_error": "In our tests on 61 crystals, our DFT code and VASP agreed within 0.05 eV on a centre and 1 point on a share nine times in ten, but another choice of orbitals often changes a share by 10 to 60% of itself, and typically moves a centre by 0.1 eV, or by 0.3 for an early metal's d and 0.7 for a metal's p."}, "notes": ["Our DFT code projects the states on free atoms' orbitals, made orthogonal by Löwdin's method, and our own script averages over energy, so counts and shares are approximate.", "A shell's centre is the mean energy of the middle 80% of its filled states, over all its element's atoms, and its marks are the means around their 10% and 90% points. Its count includes its share of the bonds, so a formally empty shell has one too.", "Energies are from the Fermi level, and states are counted down to −12 eV, or −17 for Ba 5p, Sb 5s and Sb 5p. A shell may have gaps between its marks, so its centre is a mean and needn't be a level. Weight in a distant band can pull a mark far out, and the centre too.", "Densities of states are of both spins, and are converged to about 5%, except beside narrow peaks and in dips. Those at the Fermi level are averaged over about 0.1 eV, so beside a steep edge they take in its tail.", "The rest of the states lies in shells that aren't named, such as most elements' outer s, or in no orbital, as between the atoms. Most metals' empty p shells aren't projected on, so their neighbours' counts and shares take in part of that weight.", "The empty d shell of Ba is projected on for the shares, and not for the counts.", "The d shell of Ba is wide enough to take in part of the neighbours' states, so its weight at the Fermi level can be too high.", "These states are calculated without spin–orbit coupling, which would split Au 5d, Ba 5p and Sb 5p."], "values": {"filled_shells": {"Ba 5p": {"electrons_per_atom": 6.0, "centre_eV": -14.16, "lower_mark_eV": -14.5, "upper_mark_eV": -13.8}, "Au 5d": {"electrons_per_atom": 9.8, "centre_eV": -5.11, "lower_mark_eV": -5.8, "upper_mark_eV": -4.1}, "Sb 5s": {"electrons_per_atom": 1.8, "centre_eV": -9.41, "lower_mark_eV": -11.2, "upper_mark_eV": -6.0}, "Sb 5p": {"electrons_per_atom": 4.4, "centre_eV": -2.44, "lower_mark_eV": -5.8, "upper_mark_eV": -1.0}}, "states_at_the_fermi_level_per_eV_per_atom": 0.049, "mean_states_per_eV_per_atom_in_ranges_from_the_fermi_level": {"−1.5 to 0 eV": 0.39, "−0.3 to 0 eV": 0.031, "0 to 0.3 eV": 0.27, "0 to 1.5 eV": 0.53}, "shares_at_the_fermi_level_percent": {"Ba 5d": 37, "Sb 5p": 32, "Sb 5s": 8, "Au 5d": 4, "the rest": 19}, "states_at_the_fermi_level_per_eV_per_atom_of_its_element": {"Ba 5d": 0.046, "Au 5d": 0.01, "Sb 5s": 0.01, "Sb 5p": 0.04}}, "structure": {"cell": {"a": 12.523, "b": 4.759, "c": 12.289, "beta": 111.08}, "sites": [["Ba", "4i", 0.0771, 0, 0.4012], ["Ba", "4i", 0.308, 0, 0.8537], ["Au", "4i", 0.4236, 0, 0.1838], ["Sb", "4i", 0.0544, 0, 0.9151], ["Sb", "4i", 0.3392, 0, 0.3603]], "relaxed_in": "r²SCAN+rVV10", "starting_structure": "a calculated one from the Alexandria database"}, "ground_state": {"method": "r²SCAN+rVV10", "program": "our DFT code", "energy_above_hull_meV_per_atom": 52, "magnetic_order": "none"}, "notes_on_the_results": {"notes": ["Within 1.5 eV of the Fermi level the density of states, per eV and atom and averaged over about 0.1 eV, is highest (0.93) at −1.00 eV. It stays above half of that from −2.68 to −0.78 eV, which reaches beyond those 1.5 eV. Within 1.5 eV of the Fermi level it is lowest (0.028) at −0.10 eV."]}, "run_times": {"this_property": ["Our DFT code, r²SCAN+rVV10 single point with density of states, 2 runs (10 atoms, 8×8×8 k-mesh, 15×15×15 k-mesh for the density of states): 2.3 to 2.9 min each on 16 vCPUs (AMD EPYC).", "Of these, the runs added for the analysis of the shells (methods run: r²SCAN+rVV10) used 46 vCPU-minutes.", "Of these, the runs added for the analysis of the Fermi level (methods run: r²SCAN+rVV10) used 37 vCPU-minutes.", "A calculation may also rest on runs that weren't added for it."]}}